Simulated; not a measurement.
{"material": "amorphous SiO₂/largely crystalline HfO₂ with an oxide layer of 50% Ag and 50% Mg", "family": "dipole layers between amorphous silica and largely crystalline hafnia", "design": {"dopant": "Mg", "codopant": "Ag", "share": 50}, "added_cations_1e14_per_cm2": {"Ag": 3.63, "Mg": 3.63}, "method": "Learned potentials made this structure. NEP89 quenched the two films, and PET-MAD relaxed them, and then, with every mass set to 25 u, melted the middle of the stack at 5000 K, held it at 3200 K for 4.5 ps, cooled it to 1400 K in 9 ps and then to 100 K, and relaxed it. r²SCAN at 500 eV (PAW, Γ point, dipole correction) then relaxed it for up to 12 steps, towards 0.12 eV/Å. Atoms tagged 0 stayed where the potentials put them, and those tagged 2 moved as one body. The undoped stacks' and crystalline oxides' values were calculated beforehand in the DFT code, with the same PAW files. A threshold shift is the vacuum step of a blank, which is the same stack with a layer of HfO₂, less this stack's.", "check_against_measurements": "This method missed its check: for six elements, differences between mean shifts were 0.32 V off, where 0.25 was allowed and predicting no change gives 0.44. That supports a large change's direction, and not its size. The other quantities are unchecked. No measured shift was compared for Ag.", "limits": "There is no silicon channel, gate metal or fixed charge, and the layer was put at the interface by hand. The potentials have no explicit long-range electrostatics. PET-MAD's energies favour large dipoles more than r²SCAN's do, so it probably exaggerates differences between layers. The slab's free faces can set its gap. The melt's height is fixed by an assumed volume for each oxide, which the added thickness mostly repeats.", "note": "This is one small glass. Its step scatters from glass to glass by 0.6 to 1.2 V, depending on the layer, so only the mean of many is a prediction. A state's shares are as the DFT code divides it among the atoms, and another division would give other shares.", "zero_of_the_shifts": "The blank only adds HfO₂ to HfO₂, which should shift nothing, yet its vacuum step lies 0.26 ± 0.05 V from that of the stack with no layer, for an unknown cause. So the zero of these shifts is unsure by about that much, and those from the blank were mostly more negative than the measured ones.", "threshold_shift_of_all_cells_V": {"mean": -0.776, "standard_error": 0.081, "cells": 123, "mean_from_the_stack_with_no_layer": -0.506}, "r2SCAN": {"vacuum_step_hafnia_less_silica_eV": 1.071, "slab_gap_eV": 3.068, "highest_filled_state_shares": {"Si": 0.02, "O": 0.45, "Hf": 0.02, "Mg": 0.01, "Ag": 0.51}, "lowest_empty_state_shares": {"Si": 0.07, "O": 0.48, "Hf": 0.06, "Mg": 0.02, "Ag": 0.38}, "threshold_shift_V": -1.468, "largest_force_left_eV_per_angstrom": 0.077, "dopants": {"Ag": {"effective_coordination_number": 2.15, "oxygen_bond_angstrom": 2.181, "share_of_its_oxygens_on_Si": 0.62, "share_of_its_oxygens_on_Hf": 0.62}, "Mg": {"effective_coordination_number": 4.26, "oxygen_bond_angstrom": 1.993, "share_of_its_oxygens_on_Si": 0.65, "share_of_its_oxygens_on_Hf": 0.59}}, "Si_O_Si_bridges": 39, "oxygens_on_one_Si": 18, "O_O_bonds": 0}, "structure_from_the_learned_potentials": {"cell_angstrom": [10.5, 10.5, 29.0], "elements": "Si O O Si Si Si Si O O Si Si O Si O O O O O O Si O O Si O O O O Si O Si O Si O O O O O O Si O O O Si O Si O Si Si O Si O Si Si O O Si O O O O O O O Si O Si O O O O O O O O O O Hf O O O O O O Hf Hf O Hf Hf Hf Hf O Hf O O Hf Hf Hf O O O O O O Hf Hf O O O O O O O Hf O O Hf O O O O O Hf O Hf O O O O O O O Hf O Hf O Hf Hf O O O Hf O Hf Hf O O Mg Ag Ag O O O Ag Ag Mg O Mg Mg", "tags": "11100111110010101000110110011010100010101011100001110010100110110111010111121121121111111211121121112122112111212211122121112212122112112111221111111111111111", "positions_angstrom": [[6.728, 10.188, 12.312], [4.404, 4.173, 10.55], [1.762, 5.544, 11.037], [3.596, 3.694, 6.471], [5.059, 10.08, 8.291], [7.167, 2.693, 12.122], [2.005, 5.942, 12.727], [6.227, 1.301, 12.016], [0.692, 1.037, 17.357], [1.283, 8.777, 12.374], [6.963, 6.134, 8.058], [6.933, 4.547, 8.349], [9.658, 10.409, 11.118], [4.485, 0.013, 5.08], [4.021, 4.348, 14.522], [4.47, 0.942, 7.595], [10.432, 1.225, 11.714], [0.477, 1.61, 7.738], [4.698, 9.013, 7.143], [1.615, 8.083, 6.93], [2.96, 2.079, 12.815], [10.241, 5.703, 9.251], [4.222, 6.594, 6.424], [7.679, 3.362, 10.718], [8.549, 2.616, 12.957], [10.227, 4.294, 7.08], [6.672, 10.283, 8.457], [4.024, 9.074, 11.01], [4.298, 9.586, 15.484], [5.058, 1.201, 6.077], [5.98, 3.544, 12.778], [3.952, 9.093, 5.679], [9.905, 10.465, 9.528], [4.401, 7.62, 5.143], [2.312, 8.982, 5.72], [0.42, 6.954, 6.857], [1.12, 7.272, 12.946], [8.428, 6.353, 7.356], [4.313, 3.048, 9.398], [5.656, 6.439, 7.166], [10.363, 9.078, 11.672], [4.059, 3.789, 8.018], [10.12, 2.617, 12.512], [3.576, 1.84, 10.076], [7.144, 3.202, 9.206], [4.502, 2.638, 5.627], [7.608, 0.792, 7.558], [0.862, 3.185, 7.555], [8.03, 2.126, 8.43], [6.302, 7.37, 10.87], [8.211, 0.12, 11.666], [0.647, 4.675, 10.168], [9.959, 5.845, 7.596], [2.048, 3.235, 6.455], [6.755, 8.799, 11.401], [10.395, 0.1, 7.992], [6.935, 7.004, 9.426], [1.39, 3.783, 8.982], [3.802, 5.15, 5.822], [4.273, 9.847, 9.637], [1.693, 9.796, 13.52], [8.996, 0.065, 7.129], [0.42, 2.557, 13.909], [4.35, 0.592, 16.133], [0.916, 9.347, 7.731], [9.695, 0.853, 18.058], [5.786, 2.398, 9.312], [2.444, 8.79, 11.207], [6.688, 1.162, 6.242], [10.436, 3.782, 11.35], [2.917, 7.122, 7.338], [6.343, 6.214, 11.939], [1.691, 8.351, 19.889], [9.373, 2.038, 19.1], [1.216, 8.398, 17.404], [6.709, 0.313, 23.92], [7.237, 5.492, 16.359], [3.531, 0.669, 17.561], [8.638, 6.09, 22.279], [6.099, 1.239, 18.934], [5.644, 6.674, 15.171], [9.903, 4.049, 21.538], [3.598, 6.162, 12.679], [6.745, 2.672, 17.631], [9.812, 7.855, 17.968], [0.457, 6.246, 18.861], [5.566, 5.37, 13.604], [5.38, 5.724, 19.49], [0.101, 2.452, 20.626], [5.236, 5.89, 22.789], [6.499, 8.349, 20.021], [5.589, 2.26, 20.763], [1.397, 4.879, 13.73], [3.549, 9.481, 22.747], [5.543, 9.788, 19.18], [10.324, 6.024, 20.909], [7.575, 7.668, 21.573], [3.733, 2.472, 19.688], [1.253, 3.577, 19.344], [6.292, 9.193, 17.24], [6.621, 4.891, 23.763], [3.449, 1.416, 15.115], [0.341, 7.59, 22.043], [5.469, 9.932, 22.729], [2.435, 6.786, 18.702], [5.884, 1.17, 16.229], [7.382, 2.756, 21.83], [6.429, 5.96, 21.144], [2.378, 3.416, 16.523], [5.938, 6.519, 17.771], [1.96, 2.553, 21.664], [9.181, 7.644, 20.049], [2.713, 0.624, 21.492], [6.034, 7.96, 22.899], [9.086, 9.092, 16.299], [7.442, 10.098, 15.893], [3.878, 6.91, 20.437], [6.354, 0.345, 21.112], [4.594, 4.176, 21.766], [6.209, 3.806, 19.347], [3.482, 6.621, 23.291], [2.872, 4.081, 20.766], [3.867, 8.569, 18.242], [2.195, 9.782, 18.537], [8.517, 9.347, 22.191], [9.861, 0.881, 21.634], [9.737, 9.898, 18.886], [8.873, 2.477, 23.869], [8.741, 6.576, 17.0], [1.809, 5.716, 21.257], [4.429, 1.367, 22.316], [2.267, 2.355, 18.173], [8.237, 3.832, 16.99], [8.151, 1.005, 22.75], [3.212, 6.566, 16.78], [10.178, 9.367, 20.993], [8.275, 4.132, 22.964], [7.497, 5.174, 14.4], [1.498, 0.854, 19.716], [3.518, 4.965, 18.86], [2.432, 7.748, 22.047], [1.427, 9.68, 21.795], [4.752, 7.842, 16.515], [2.455, 3.122, 14.407], [3.79, 10.179, 20.087], [5.684, 4.041, 16.702], [3.873, 4.74, 16.525], [1.7, 1.335, 10.556], [9.765, 3.055, 15.713], [6.988, 9.989, 13.912], [8.41, 1.048, 17.006], [4.67, 9.837, 12.284], [9.647, 5.313, 14.064], [0.315, 9.628, 15.158], [3.375, 0.219, 13.567], [4.658, 7.593, 10.575], [4.483, 2.499, 11.822], [3.738, 5.886, 10.739]]}, "structure_after_r2SCAN": {"cell_angstrom": [10.5, 10.5, 29.0], "elements": "Si O O Si Si Si Si O O Si Si O Si O O O O O O Si O O Si O O O O Si O Si O Si O O O O O O Si O O O Si O Si O Si Si O Si O Si Si O O Si O O O O O O O Si O Si O O O O O O O O O O Hf O O O O O O Hf Hf O Hf Hf Hf Hf O Hf O O Hf Hf Hf O O O O O O Hf Hf O O O O O O O Hf O O Hf O O O O O Hf O Hf O O O O O O O Hf O Hf O Hf Hf O O O Hf O Hf Hf O O Mg Ag Ag O O O Ag Ag Mg O Mg Mg", "tags": "11100111110010101000110110011010100010101011100001110010100110110111010111121121121111111211121121112122112111212211122121112212122112112111221111111111111111", "positions_angstrom": [[6.678, 10.194, 12.32], [4.361, 4.14, 10.557], [1.748, 5.53, 11.029], [3.596, 3.694, 6.471], [5.059, 10.08, 8.291], [7.099, 2.711, 12.126], [1.95, 5.948, 12.717], [6.183, 1.31, 12.0], [0.51, 1.071, 17.364], [1.242, 8.801, 12.37], [6.963, 6.134, 8.058], [6.933, 4.547, 8.349], [9.611, 10.434, 11.104], [4.485, 0.013, 5.08], [3.922, 4.358, 14.523], [4.47, 0.942, 7.595], [10.361, 1.258, 11.708], [0.477, 1.61, 7.738], [4.698, 9.013, 7.143], [1.615, 8.083, 6.93], [2.888, 2.065, 12.82], [10.236, 5.707, 9.244], [4.222, 6.594, 6.424], [7.619, 3.376, 10.72], [8.483, 2.641, 12.953], [10.227, 4.294, 7.08], [6.672, 10.283, 8.457], [4.0, 9.084, 11.016], [4.185, 9.61, 15.501], [5.058, 1.201, 6.077], [5.914, 3.552, 12.793], [3.952, 9.093, 5.679], [9.892, 10.474, 9.518], [4.401, 7.62, 5.143], [2.312, 8.982, 5.72], [0.42, 6.954, 6.857], [1.072, 7.284, 12.889], [8.428, 6.353, 7.356], [4.288, 3.027, 9.397], [5.656, 6.439, 7.166], [10.329, 9.117, 11.668], [4.059, 3.789, 8.018], [10.05, 2.65, 12.51], [3.536, 1.816, 10.055], [7.12, 3.195, 9.202], [4.502, 2.638, 5.627], [7.608, 0.792, 7.558], [0.862, 3.185, 7.555], [8.03, 2.126, 8.43], [6.263, 7.355, 10.886], [8.146, 0.116, 11.607], [0.632, 4.672, 10.164], [9.959, 5.845, 7.596], [2.048, 3.235, 6.455], [6.722, 8.765, 11.451], [10.395, 0.1, 7.992], [6.903, 6.996, 9.434], [1.39, 3.783, 8.982], [3.802, 5.15, 5.822], [4.283, 9.84, 9.637], [1.635, 9.782, 13.555], [8.996, 0.065, 7.129], [0.331, 2.595, 13.913], [4.214, 0.613, 16.169], [0.916, 9.347, 7.731], [9.527, 0.874, 18.076], [5.763, 2.388, 9.285], [2.414, 8.841, 11.211], [6.688, 1.162, 6.242], [10.384, 3.797, 11.332], [2.917, 7.122, 7.338], [6.249, 6.168, 11.924], [1.502, 8.374, 19.904], [9.186, 2.049, 19.122], [1.051, 8.413, 17.42], [6.508, 0.338, 23.941], [7.093, 5.507, 16.406], [3.364, 0.683, 17.574], [8.438, 6.114, 22.301], [5.921, 1.274, 18.966], [5.517, 6.706, 15.182], [9.702, 4.074, 21.559], [3.54, 6.181, 12.686], [6.598, 2.693, 17.667], [9.652, 7.875, 18.01], [0.286, 6.282, 18.887], [5.474, 5.379, 13.64], [5.195, 5.738, 19.515], [-0.094, 2.478, 20.656], [5.036, 5.914, 22.81], [6.269, 8.362, 20.052], [5.395, 2.296, 20.788], [1.314, 4.898, 13.715], [3.349, 9.506, 22.769], [5.355, 9.825, 19.216], [10.124, 6.048, 20.945], [7.375, 7.692, 21.594], [3.54, 2.499, 19.72], [1.063, 3.591, 19.359], [6.14, 9.216, 17.284], [6.42, 4.916, 23.784], [3.342, 1.438, 15.127], [0.14, 7.615, 22.065], [5.268, 9.957, 22.75], [2.261, 6.807, 18.712], [5.742, 1.194, 16.262], [7.182, 2.781, 21.851], [6.228, 5.988, 21.162], [2.233, 3.407, 16.515], [5.766, 6.525, 17.792], [1.76, 2.577, 21.685], [8.983, 7.672, 20.07], [2.512, 0.649, 21.513], [5.834, 7.985, 22.921], [8.933, 9.107, 16.318], [7.294, 10.108, 15.933], [3.673, 6.924, 20.441], [6.154, 0.37, 21.133], [4.394, 4.201, 21.787], [6.03, 3.838, 19.365], [3.282, 6.646, 23.312], [2.672, 4.112, 20.792], [3.687, 8.585, 18.255], [2.021, 9.799, 18.564], [8.317, 9.372, 22.212], [9.661, 0.906, 21.656], [9.563, 9.921, 18.899], [8.673, 2.501, 23.89], [8.584, 6.608, 17.027], [1.609, 5.74, 21.278], [4.229, 1.392, 22.337], [2.091, 2.379, 18.201], [8.098, 3.854, 17.027], [7.95, 1.03, 22.771], [3.063, 6.575, 16.789], [9.983, 9.393, 21.029], [8.075, 4.157, 22.986], [7.395, 5.201, 14.446], [1.316, 0.886, 19.726], [3.334, 4.975, 18.873], [2.232, 7.773, 22.068], [1.227, 9.704, 21.817], [4.606, 7.843, 16.558], [2.361, 3.128, 14.42], [3.587, 10.206, 20.102], [5.537, 4.048, 16.719], [3.719, 4.743, 16.557], [1.698, 1.356, 10.692], [9.639, 3.072, 15.757], [6.932, 10.034, 13.921], [8.251, 1.06, 17.023], [4.644, 9.848, 12.288], [9.554, 5.338, 14.114], [0.214, 9.583, 15.192], [3.328, 0.197, 13.616], [4.62, 7.6, 10.584], [4.427, 2.493, 11.854], [3.751, 5.868, 10.774]]}, "run_times": ["melt and quench of 2 cells with the learned potential PET-MAD, 64 runs (158 atoms): 2,712 to 5,168 s each on 4 vCPUs (AMD EPYC, Intel Xeon).", "r²SCAN relaxation, 124 runs (158 atoms): 103 to 993 s each on 16 vCPUs (AMD EPYC, Intel Xeon).", "HSE06 single point, 3 runs (158 atoms): 887 to 1,082 s each on 16 vCPUs (Intel Xeon)."]}